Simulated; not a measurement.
{"formula": "LiHgVO4", "space_group": "P-42_1m", "property": "spin–orbit splittings at the band edges", "method": {"name": "r²SCAN with spin–orbit coupling", "program": "dft", "known_error": "In our tests on 11 semiconductors with no atom heavier than tellurium, r²SCAN's split-off energies were typically 5% under the measured ones (in Carrier and Wei, arXiv:cond-mat/0403409), while its gaps are usually too narrow, and its spin splittings have had only one test against measurement (Sakano et al., arXiv:1205.3005)."}, "notes": ["The bands, and so the gap, were made self-consistent with spin–orbit coupling, with no atom moved.", "Coordinates of k are in the reciprocal axes of the conventional cell.", "The remaining notes are on the crystal's structure and ground state.", "In a chromate or an alkali metal's vanadate, the gap in r²SCAN+rVV10 can be too wide, as four were by 15 to 23% in our tests."], "values": {"r²SCAN_gap_without_the_coupling_eV": 2.82, "r²SCAN_gap_with_the_coupling_eV": 2.77, "valence_top_at": "near k = (0.33, 0.04, 0.5)", "conduction_bottom_at": "Γ", "valence_spin_splitting_meV": 22, "conduction_spin_splitting_meV": 0, "conduction_spin_splitting_coefficient_α_eV_Å": 0.06}, "structure": {"cell": {"a": 4.748, "c": 8.396}, "sites": [["Li", "2a", 0, 0, 0], ["Hg", "2c", 0, 0.5, 0.3478], ["V", "2c", 0, 0.5, 0.7658], ["O", "4e", 0.2055, 0.7055, 0.882], ["O", "4e", 0.2979, 0.7979, 0.362]], "relaxed_in": "r²SCAN+rVV10", "starting_structure": "a calculated one, made by putting other elements into a structure from the Materials Project or the Crystallography Open Database and relaxing it with the learned potential PET-OMat"}, "ground_state": {"method": "r²SCAN+rVV10", "program": "dft", "energy_above_hull_meV_per_atom": 15, "magnetic_order": "none"}, "notes_on_the_results": {"notes": ["Without the coupling, neither edge is a threefold level that lies clear of the other bands, so no split-off energy is given.", "Spins at the valence edge: the band's two branches lie 22 meV apart. The edge is a valley away from the k-points at which time reversal makes them meet, so it has no linear coefficient. Of such points the band comes nearest to the edge at R, 32 meV lower, near which its branches part by 2αk, with α of 0.36 eV Å along [1 0 0] and next to nothing across it.", "Spins at the conduction edge: the band's two branches lie within 1 meV of each other. Near Γ they part by 2αk, with a linear coefficient α of 0.06 eV Å across [0 0 1] and next to nothing along it. The spins turn the opposite way to k as k goes round the point, in Dresselhaus's pattern. Their component along any one axis makes up at most 50% of their squared length, with each direction of k weighted by its splitting squared. Rashba's pattern makes up 0% of the spins' squared length, with the same weights."]}, "run_times": {"this_property": ["r²SCAN single point, 2 runs (14 atoms): 17 s (75 k-points) and 21 s (192 k-points) on 4 vCPUs (Intel Xeon).", "r²SCAN single point with band energies, 3 runs (14 atoms, 75 k-points): from 12 s (bands at 10 k-points) to 24 s (bands at 59 k-points) on 4 vCPUs (Intel Xeon), summing to 57 s.", "r²SCAN+SOC single point with band energies (14 atoms, 75 k-points, with a search for the band edges over many further k-points): 33 s on 16 vCPUs (Intel Xeon).", "Together these used 15 vCPU-minutes."]}}